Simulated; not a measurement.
{"formula": "CaCu2Si2", "space_group": "I4/mmm", "property": "orbital make-up of the electronic states", "method": {"name": "r²SCAN, with Löwdin's projections of the states", "program": "our DFT code", "known_error": "In our tests on 61 crystals, our DFT code and VASP agreed within 0.05 eV on a centre and 1 point on a share nine times in ten, but another choice of orbitals often changes a share by 10 to 60% of itself, and typically moves a centre by 0.1 eV, or by 0.3 for an early metal's d and 0.7 for a metal's p."}, "notes": ["Our DFT code projects the states on free atoms' orbitals, made orthogonal by Löwdin's method, and our own script averages over energy, so counts and shares are approximate.", "A shell's centre is the mean energy of the middle 80% of its filled states, over all its element's atoms, and its marks are the means around their 10% and 90% points. Its count includes its share of the bonds, so a formally empty shell has one too.", "Energies are from the Fermi level, and states are counted down to −12 eV, or −17 for Si 3p. A shell may have gaps between its marks, so its centre is a mean and needn't be a level. Weight in a distant band can pull a mark far out, and the centre too.", "Densities of states are of both spins, and are converged to about 5%, except beside narrow peaks and in dips. Those at the Fermi level are averaged over about 0.1 eV, so beside a steep edge they take in its tail.", "The rest of the states lies in shells that aren't named, such as most elements' outer s, or in no orbital, as between the atoms. Most metals' empty p shells aren't projected on, so their neighbours' counts and shares take in part of that weight.", "The empty d shell of Ca is projected on for the shares, and not for the counts.", "The d shell of Ca is wide enough to take in part of the neighbours' states, so its weight at the Fermi level can be too high."], "structure": {"cell": {"a": 4.044, "c": 9.818}, "sites": [["Ca", "2a", 0, 0, 0], ["Cu", "4d", 0, 0.5, 0.25], ["Si", "4e", 0, 0, 0.3793]], "relaxed_in": "r²SCAN", "starting_structure": "a measured one from the Crystallography Open Database"}, "values": {"filled_shells": {"Cu 3d": {"electrons_per_atom": 9.7, "centre_eV": -3.62, "lower_mark_eV": -4.6, "upper_mark_eV": -2.4}, "Si 3p": {"electrons_per_atom": 3.5, "centre_eV": -3.17, "lower_mark_eV": -6.3, "upper_mark_eV": -0.7}}, "states_at_the_fermi_level_per_eV_per_atom": 0.29, "mean_states_per_eV_per_atom_in_ranges_from_the_fermi_level": {"−1.5 to 0 eV": 0.44, "−0.3 to 0 eV": 0.31, "0 to 0.3 eV": 0.29, "0 to 1.5 eV": 0.22}, "shares_at_the_fermi_level_percent": {"Si 3p": 51, "Ca 3d": 16, "Cu 3d": 16, "the rest": 17}, "states_at_the_fermi_level_per_eV_per_atom_of_its_element": {"Ca 3d": 0.24, "Cu 3d": 0.12, "Si 3p": 0.36}}, "ground_state": {"method": "r²SCAN", "program": "our DFT code", "energy_above_hull_meV_per_atom": 0, "magnetic_order": "none"}, "notes_on_the_results": {"notes": ["Within 1.5 eV of the Fermi level the density of states, per eV and atom and averaged over about 0.1 eV, is highest (0.54) at −1.20 eV. It stays above half of that from −2.43 to +0.33 eV. Within 1.5 eV of the Fermi level it is lowest (0.12) at the upper end of that range."]}, "run_times": {"this_property": ["Our DFT code, r²SCAN single point with density of states, 2 runs (5 atoms, 10×10×10 k-mesh, 18×18×18 k-mesh for the density of states): 13 to 34 s each on 4 vCPUs.", "Of these, the runs added for the analysis of the shells used 52 vCPU-seconds.", "Of these, the runs added for the analysis of the Fermi level used 2.3 vCPU-minutes."]}}